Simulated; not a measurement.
{"step": "HN(CH3)2* → N(CH3)2* + H*", "face": "δ-Ni₂Si(100)", "about": "Part of a network of reactions for the thermal atomic layer deposition of Ni2Si on itself. The slab was cut from the crystal at rev-vdW-DF2's lattice (a = 5.016, b = 3.715, c = 7.040 Å), and is 6.9 Å thick, with its lowest 44% of atoms held and Ni outermost. In rev-vdW-DF2 it had the lowest surface energy, by only 1 to 3%, of 57 endings of 9 low-index faces that aren't polar, each in its smallest cell, at chemical potentials midway between those of the film's equilibria with its two neighbouring solids. In rev-vdW-DF2's tests of this slab with Cl, CO and an adatom, a finer k-mesh than the energies' moved an energy of adsorption by up to 0.007 eV (0.5%), a wider cell (where the site was the same) by 0.009 eV (0.7%), and more held layers by 0.07 eV (5.0%), where the percentages are of those energies' mean size. The film is taken to be this form of the crystal, though it may grow in another, or be amorphous.", "method": "Plane-wave PAW DFT in our DFT code. rev-vdW-DF2 made the structures and vibrations, from starts that learned potentials proposed, and r²SCAN+rVV10, optB88-vdW and RPBE are single points on those structures. optB88-vdW is close kin to rev-vdW-DF2, so their agreement shows little, and RPBE has no dispersion, so it binds large fragments too weakly. A star marks what is adsorbed. Each fragment is alone in its cell on a clean face, where a film that grows is crowded and rough. Energies are electronic, with no zero-point energy unless they say so. The slab is Ni48Si24, with its lowest 32 atoms held, in a cell of 1.05 nm² by 25 Å, with a dipole correction. Its k-mesh is 2×2 shifted for structures and 3×3 for energies, which are extrapolated from a Gaussian smearing of 0.2 eV. Each energy had a search for lower electronic states. rev-vdW-DF2's also tested for a magnet, and the other methods have spin only where it found one. Wavenumbers are with the slab held still, so by the reduced mass the stretch of a bond to one of its atoms is too low, by up to about half where that atom is much the lighter. Reactants and products are each at their lowest found, and apart, from runs that aren't among those timed here. Free molecules and solids were relaxed in rev-vdW-DF2 too, in cells and meshes of their own, and each method has one cutoff for them and the slab. Atoms count as bonded within 1.22 times the sum of their covalent radii plus 0.1 Å, and hollows of different stacking aren't told apart.", "search": "The learned potential PET-MAD began 18 scans and 40 guesses with the bonds half made, and refined the lowest, which it also tried at 24 other places. Another learned potential climbed from 32 copies of the lowest tops. DFT tried 4 of the lowest paths, and a lower one may exist. Moves between sites and conformers are taken to be faster than the step. One calculator jumped between all these structures, which is the likely cause of any warning on its trajectory's energy.", "known_errors": ["Against 15 barriers of small molecules on Ru, Rh, Ir and NiAl, derived from measurements (three are those of functionals that match molecular beams, one of them RPBE), the mean absolute error was 0.41 eV (46% of the mean size) in rev-vdW-DF2, 0.50 (55%) in r²SCAN+rVV10, 0.35 (39%) in optB88-vdW and 0.16 (18%) in RPBE. On average rev-vdW-DF2 put the 7 from the gas 0.56 eV (77%) too low, the 5 splittings on the surface 0.29 eV (31%) too low and the 3 recombinations 0.28 eV (22%) too high. In rev-vdW-DF2, 29 differences between them of over 0.2 eV (0.87 on average) were 58% off, and 86% had the right sign. So rev-vdW-DF2 missed our pass mark (0.2 eV and 25%, with differences under 50% off and 85% right in sign). RPBE met it. Trends between faces are barely tested. No measured case had a halogen, a precursor or a large ligand, or was on Mo or a silicide.", "A random 162 steps were searched again on PET-MAD alone, about three times as hard and from another seed. In rev-vdW-DF2 its top was over 0.1 eV lower (about 14% of a typical barrier) in 24, and that much higher in 11. Only 10 of the lower ones were converged saddles that lead to the products, and those were at most 0.5 eV lower.", "As a test of the program alone, VASP made r²SCAN+rVV10 single points on the same structures for 1099 steps of smaller fragments without spin. Its barriers differed from our DFT code's by a mean 0.004 eV (0.6% of their mean size), and by at most 0.03."], "outcome": "The top is a saddle that was converged on DFT's forces, with a negative curvature along its mode. DFT relaxations from its two sides gave the structures before and after it. Those could stop at 0.05 eV/Å, so either may be a shelf and no true minimum.", "top_above_the_reactants_eV": {"rev-vdW-DF2": 1.45, "r²SCAN+rVV10": 1.53, "optB88-vdW": 1.49, "RPBE": 1.75, "range": "0.30 eV, 19% of their mean size (0.08 eV without RPBE)"}, "top_above_the_free_molecule_eV": {"rev-vdW-DF2": -0.08, "r²SCAN+rVV10": -0.17, "optB88-vdW": -0.07, "RPBE": 0.98, "range": "1.15 eV, 354% of their mean size (0.10 eV without RPBE)", "signs": "differ, but only by RPBE's"}, "reaction_energy_eV": {"rev-vdW-DF2": 0.32, "r²SCAN+rVV10": 0.33, "optB88-vdW": 0.35, "RPBE": 0.6, "range": "0.28 eV, 70% of their mean size (0.03 eV without RPBE)", "signs": "agree"}, "rates": {"about": "By transition-state theory, at kT/h over the highest in free energy of the top and the two sides, with no tunnelling, diffusion or count of equivalent paths. Where two fragments meet, a constant is per site, and is to be multiplied by both coverages. The adsorbate's atoms vibrate harmonically on a rigid slab, with imaginary modes and those under 50 cm⁻¹ raised to that, which understates the entropy of what is loosely bound.", "°C": [200, 300, 400], "forward": {"rev-vdW-DF2_zero_point_change_to_the_top_eV": -0.19, "rev-vdW-DF2_prefactor_over_the_top_at_300_°C_per_s": "1.4e+12", "log10_rate_constant_per_s": {"rev-vdW-DF2": [-1.3, 1.1, 2.8], "r²SCAN+rVV10": [-2.2, 0.3, 2.1], "optB88-vdW": [-1.8, 0.7, 2.5], "RPBE": [-4.5, -1.6, 0.5], "range": [3.2, 2.7, 2.3], "range_without_RPBE": [0.9, 0.8, 0.7]}}, "backward": {"rev-vdW-DF2_zero_point_change_to_the_top_eV": -0.02, "rev-vdW-DF2_prefactor_over_the_top_at_300_°C_per_s": "1.5e+13", "log10_rate_constant_per_s": {"rev-vdW-DF2": [1.3, 3.4, 4.9], "r²SCAN+rVV10": [0.5, 2.7, 4.3], "optB88-vdW": [1.2, 3.3, 4.8], "RPBE": [1.1, 3.2, 4.8], "range": [0.8, 0.7, 0.6], "range_without_RPBE": [0.8, 0.7, 0.6]}}, "from_the_gas": {"about": "Of an ideal gas that is trapped at every collision, and then either leaves or takes this step, on 15 sites a nm².", "collisions_per_site_and_s_at_10_Pa": [12000.0, 11000.0, 10000.0], "log10_chance_per_collision": {"rev-vdW-DF2": [-2.9, -3.1, -3.2], "r²SCAN+rVV10": [-1.9, -2.3, -2.5], "optB88-vdW": [-3.0, -3.1, -3.2], "RPBE": [-14.2, -12.4, -11.1], "range": [12.3, 10.1, 8.6], "range_without_RPBE": [1.1, 0.8, 0.7]}}}, "in_rev-vdW-DF2": {"apart": {"HN(CH3)2*": "N to 1 Ni", "N(CH3)2*": "N to 1 Ni and 1 Si", "H*": "H to 2 Ni"}, "along_the_path": {"before": {"eV_against_the_top_on_the_structures_mesh": -0.81, "parting_N5–H6_Å": 1.03, "bonded": "N to 1 Si"}, "top": {"eV_against_the_top_on_the_structures_mesh": 0.0, "parting_N5–H6_Å": 1.46, "bonded": "N to 1 Ni and 1 Si; H to 1 Ni"}, "after": {"eV_against_the_top_on_the_structures_mesh": -1.22, "parting_N5–H6_Å": 3.15, "bonded": "N to 1 Ni and 1 Si; H to 2 Ni"}}, "at_the_top": {"bonds_to_the_slab_Å": {"N5–Si(s)": [1.97], "N5–Ni(s)": [2.14], "H6–Ni(s)": [1.52]}, "own_bonds_Å": {"C1–N5": 1.48, "N5–C7": 1.48}, "bader_charge_e": -0.32, "bader_charges_e": {"C1": 0.28, "N5": -1.14, "C7": 0.28}, "work_function_eV": {"clean": 4.95, "with_it": 4.18}, "d_band_centre_of_the_bonded_atoms_when_clean_eV": -1.33, "largest_move_of_a_slab_atom_Å": 0.08, "wavenumbers_cm-1": "1029i 102 116 130 202 218 262 268 400 493 634 861 991 1078 1113 1132 1189 1376 1400 1416 1426 1433 1445 1811 2924 2929 3002 3003 3020 3023", "structure_Å": "C1 0.00 0.00 2.07; H2 -0.78 -0.77 2.16; H3 -0.41 0.87 1.55; H4 0.34 0.30 3.08; N5 1.15 -0.55 1.31; H6 2.13 0.49 1.55; C7 1.76 -1.66 2.07; H8 2.04 -1.31 3.07; H9 1.03 -2.48 2.16; H10 2.65 -2.03 1.55; Si(s) 0.77 -0.94 -0.59; Ni(s) 2.34 0.71 0.06"}}, "notes": ["No barrier was sought between the gas and its adsorbed state."], "run_times": ["a search for a fragment's poses with the learned potential PET-MAD (82 atoms): 370 s on 16 vCPUs (Intel Xeon).", "a search for a step's saddles with the learned potential PET-MAD (82 atoms): 886 s on 16 vCPUs (AMD EPYC).", "rev-vdW-DF2 search for a saddle and its ends in our DFT code, with the learned potential PET-MAD choosing the steps, 2 runs (82 atoms): 662 to 1,633 s each on 16 vCPUs (AMD EPYC, Intel Xeon).", "rev-vdW-DF2 relaxation of a slab in our DFT code (72 atoms): 23 s on 16 vCPUs (AMD EPYC).", "rev-vdW-DF2 single point on a slab in our DFT code, with a search for lower electronic states, 3 runs (72 to 82 atoms): 17 to 246 s each on 16 vCPUs (AMD EPYC).", "r²SCAN+rVV10 single point on a slab in our DFT code, with a search for lower electronic states, 2 runs (72 to 82 atoms): 100 to 166 s each on 16 vCPUs (AMD EPYC).", "optB88-vdW single point on a slab in our DFT code, with a search for lower electronic states, 2 runs (72 to 82 atoms): 37 to 76 s each on 16 vCPUs (AMD EPYC).", "RPBE single point on a slab in our DFT code, with a search for lower electronic states, 2 runs (72 to 82 atoms): 30 to 97 s each on 16 vCPUs (AMD EPYC, Intel Xeon).", "searches for saddles and their ends with a learned potential, and not DFT (82 atoms): 7 s on one shared H100.", "rev-vdW-DF2 force constants of an adsorbate by finite differences in our DFT code, 2 runs (82 atoms): 418 to 648 s each on 16 vCPUs (AMD EPYC, Intel Xeon)."]}